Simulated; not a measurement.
{"formula": "V2O3(SeO4)2", "space_group": "C2/c", "property": "point defect", "of": {"defect": "Co on V's site"}, "method": {"name": "HSE06 supercell at one k-point, with the atoms held where r²SCAN left them after a search in PBEsol, and corrected for its size", "program": "VASP 6.6.1, with our DFT code for the band gap and the permittivities, and pydefect 0.10.1 for the correction", "known_error": "Twelve levels of V to Ni in five semiconductors, none an oxide or halide, lay 0.2 eV too near the valence band on average and up to 0.75."}, "notes": ["Charges from +4 to −4 were calculated, in a supercell of 90 atoms whose images lie 9.8 Å apart. There, at one mean-value k-point, away from Γ, VASP relaxed 48 defect structures with PBEsol, and then, with r²SCAN, the best at each charge that the defect held. A relaxation stops, often at its first step in the second functional, once it is predicted to gain under 4 meV more in the first or 8 meV in the second, and that gain is counted. One that runs out of steps may have up to 50 meV left. The size correction (after Kumagai and Oba) uses a static permittivity of 7.6 to 17.9 by axis.", "Only the nearest neighbours are listed, so longer bonds may be left out.", "In such a compound of V, HSE06's gap may be too wide as well as too narrow, and the levels' depths err with it.", "The remaining notes are on the crystal's structure and ground state.", "In our tests on thirteen oxides of pentavalent V, the gap in r²SCAN was from 13% narrower than the measured one to 30% wider, and more often wider."], "caution": "Some of these results are doubtful; see the notes after them.", "values": {"host_band_gap_eV": 3.74, "stable_charges": null, "transition_levels": [{"charges": "+4/+1", "above_valence_band_eV": null, "below_conduction_band_eV": null}, {"charges": "+1/-1", "above_valence_band_eV": 2.26, "below_conduction_band_eV": 1.47}]}, "structure": {"cell": {"a": 15.398, "b": 5.567, "c": 9.815, "beta": 111.54}, "sites": [["V", "8f", 0.1214, 0.0863, 0.2933], ["Se", "8f", 0.1467, 0.3647, 0.5995], ["O", "4e", 0, 0.1123, 0.25], ["O", "8f", 0.0909, 0.4059, 0.1254], ["O", "8f", 0.0956, 0.1095, 0.6181], ["O", "8f", 0.1474, 0.3634, 0.4306], ["O", "8f", 0.1514, 0.1157, 0.9113], ["O", "8f", 0.2445, 0.151, 0.2805]], "relaxed_in": "r²SCAN", "starting_structure": "a calculated one from the Materials Project"}, "ground_state": {"method": "r²SCAN", "program": "our DFT code", "energy_above_hull_meV_per_atom": 28, "magnetic_order": "none"}, "notes_on_the_results": {"notes": ["VASP then ran HSE06 on seven of the defect's structures and on the perfect cell, with the atoms held. Those are the states that were stable in r²SCAN or might become so, with any other spin that lay lowest in PBEsol but that neither of the two could hold, and the hybrid hasn't tested any other charge. The valence-band top is the perfect cell's highest level, moved by r²SCAN's step from its k-point to the true top, and the gap of 3.7 eV is HSE06's by our DFT code.", "The study in r²SCAN has these doubts. The closed shell at a charge of +2 came out unstable beside a stable open one, from whose structure it wasn't started. So a lower form or spin of it may have been missed, and its energy and levels aren't settled. The hybrid ran only on its structures, so a level beside a charge of +2 isn't settled here either.", "As the Fermi level rises through the gap, the defect's charge seems to go from +4 to +1, then −1. (+4/+1) isn't settled, and came out 0.11 eV above the valence-band top and 3.63 eV below the conduction-band bottom. It takes more than one electron at once (negative U), and there the charge +3 lies 0.29 eV higher and +2 lies 0.76 eV higher. (+1/−1) lies 2.26 eV above the valence-band top and 1.47 eV below the conduction-band bottom. It takes more than one electron at once (negative U), and there the charge 0 lies 0.50 eV higher.", "Counting from the valence-band top, the study from r²SCAN's energies, in the same gap, has (+4/+3) at 0.32 eV; (+3/+1) at 0.62 eV; (+1/0) at 1.86 eV; (0/−1) at 2.19 eV. Not all of that study's levels are settled.", "At a charge of −1, with three unpaired electrons and 68% of the atoms' spin on one Co, it has 3 O at 1.60 to 1.94 Å, where V had 3 O at 1.56 to 1.98 Å. At a charge of +1, with one unpaired electron and 81% of the atoms' spin on two O, it has 6 O at 1.85 to 1.93 Å, where V had 5 O at 1.56 to 1.99 Å, and lies 0.4 Å off the site, and one O atom has moved 1.2 Å off its site, and two O have formed a bond of 1.32 Å. At a charge of +4, with four unpaired electrons and 64% of the atoms' spin on three O and one Co, it has 6 O at 1.69 to 1.94 Å, where V had 5 O at 1.56 to 1.99 Å, and lies 0.5 Å off the site, and one O atom has moved 1.0 Å towards the defect's site, and two O have formed a bond of 1.30 Å.", "At a charge of +3, HSE06 leaves a force of 2.3 eV/Å, net of any in the perfect cell, on an atom of a localised state that misses being stable by 0.29 eV, so that state might gain up to some tenths of an eV by relaxing.", "Where Co has a partly filled d or f shell, its levels are less sure, since its structures and spins come from semilocal functionals, and a hybrid too can misplace such a shell. At a charge of −2 a state with four unpaired electrons lay lowest in PBEsol, but had some of its charge in a band. So the one that was kept, with no unpaired electrons, may be an excited state, and that charge more stable than it seems. That near the valence-band top, and at so high a charge, (+4/+1) may not lie in the gap at all, given the error of the correction for the cell's size.", "These further numbers aren't settled. A state at a charge of −2 isn't counted, since a carrier is held only weakly or loosely, and a distortion that wasn't calculated might trap it. If it is counted, then by HSE06's own states, at +4, +3, +2, +1, 0, −1 and −2, (−1/−2) lies 0.34 eV below the conduction-band bottom. The energy of so spread an electron depends on the cell. At its one k-point, the perfect crystal's lowest empty level lies 0.00 eV above the conduction-band bottom, and the electron gains up to 0.11 eV by exchange with itself."]}, "run_times": {"this_property": ["Our DFT code, r²SCAN single point (30 atoms, 30 k-points): 16 s on 4 vCPUs (Intel Xeon Platinum 8488C).", "Our DFT code, HSE06 single point with band energies (30 atoms, 30 k-points, bands at 2 k-points): 4.3 min on 16 vCPUs (AMD EPYC).", "Our DFT code, r²SCAN single point with band energies (30 atoms, 60 k-points, bands at 4 k-points): 10 s on 16 vCPUs (AMD EPYC).", "Our DFT code, r²SCAN DFPT Γ-point phonons, permittivity and Born charges with their ground state (30 atoms, 36 k-points, further k-points of its own for the field's response): 6 s on one H100 GPU.", "pydefect, finite-size charge corrections, 58 runs: 2 to 4 s each on 4 vCPUs, summing to 2.5 min.", "Its runs, timed or not, include those on the perfect crystal, and the semilocal search for the defect's structures."]}}